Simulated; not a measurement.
{"formula": "Cu3TaTeS3", "space_group": "R3m", "property": "elastic stiffness", "method": {"name": "r²SCAN, from the stresses under strains of about 1% with the atoms relaxed, at 0 K", "program": "dft", "known_error": "In our tests of r²SCAN on semiconductors and insulators without moments, the bulk modulus was typically 6% from the measured one (167 crystals), and the shear modulus 4%, mostly too high (57)."}, "notes": ["The constants are the independent ones, in Voigt's notation, with x along a and y in the plane of a and b.", "The first three moduli are a polycrystal's, as Hill's means of Reuss's and Voigt's bounds, and they give the sound speeds and the Debye temperature. The hydrostatic bulk modulus is a single crystal's, in the limit of zero pressure. The minimum conductivity is Cahill's estimate of what vibrations alone would carry in the same solid fully disordered, at high temperature, and isn't the crystal's.", "An elastically stable crystal can still have unstable vibrations.", "The values leave out spin–orbit coupling.", "The remaining notes are on the crystal's structure and ground state.", "r²SCAN puts Cu's and Ag's filled d levels too high, so such a compound's gap is typically 0.6 to 1.1 eV too narrow, and can close."], "values": {"bulk_modulus_GPa": 42.0, "shear_modulus_GPa": 27.2, "young_modulus_GPa": 67.1, "poisson_ratio": 0.23, "elastically_stable": true, "elastic_constants_GPa": {"C11": 72.9, "C12": 20.4, "C13": 29.5, "C33": 74.0, "C44": 33.3, "C14": 4.8}, "density_g_per_cm3": 5.61, "hydrostatic_bulk_modulus_GPa": 41.9, "bulk_modulus_bounds_GPa": [41.9, 42.1], "shear_modulus_bounds_GPa": [26.5, 27.9], "universal_anisotropy_index": 0.28, "bulk_over_shear_modulus": 1.54, "young_moduli_along_x_y_z_GPa": [59.0, 59.0, 55.3], "linear_compressibilities_along_x_y_z_per_TPa": [8.62, 8.62, 6.64], "longitudinal_sound_speed_km_per_s": 3.74, "transverse_sound_speed_km_per_s": 2.2, "mean_sound_speed_km_per_s": 2.44, "debye_temperature_K": 259, "minimum_lattice_thermal_conductivity_W_per_m_K": 0.58}, "structure": {"cell": {"a": 8.073, "c": 9.37}, "sites": [["Cu", "9b", 0.1631, 0.8369, 0], ["Ta", "3a", 0, 0, 0.1708], ["Te", "3a", 0, 0, 0.4526], ["S", "9b", 0.1788, 0.8212, 0.7524]], "relaxed_in": "r²SCAN", "starting_structure": "a calculated one, made by putting other elements into a structure from the Materials Project or the Crystallography Open Database and relaxing it with the learned potential PET-OMat"}, "ground_state": {"method": "r²SCAN", "program": "dft", "energy_above_hull_meV_per_atom": 0, "magnetic_order": "none"}, "run_times": {"this_property": ["r²SCAN relaxation in a fixed cell for the elastic constants, 4 runs (8 atoms, 108 k-points, 5 steps): 11 to 15 s each on 16 vCPUs (AMD EPYC), summing to 50 s.", "r²SCAN relaxation in a fixed cell for the elastic constants (8 atoms, 108 k-points, 3 steps): 17 s on 4 vCPUs (AMD EPYC).", "Together these used 14 vCPU-minutes."]}}